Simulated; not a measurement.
{"conductor": "Al3Ti (D022)", "space_group": "I4/mmm (139)", "shape": "a free-standing (001) film with both faces ending in Al", "atoms_in_the_bare_cut's_repeat": "Al8Ti2", "nominal_thickness_nm_at_r²SCAN's_lattice": 1.07, "series": ["The (001) films of Al3Ti (D022) with both faces ending in Al", "Conductors' bare films of about 1.15 nm in thickness"], "about": "The ballistic conductance counts the channels that are open along the current, with the atoms at rest. It's the most that this perfect periodic structure could pass, with ideal contacts, and isn't a resistivity: a real line conducts far less once it's longer than a mean free path, and roughness can scatter its surface's states most.", "method": "Plane-wave PAW DFT in VASP, in r²SCAN, PBEsol and RPBE, at 450 eV, with the datasets Al and Ti_pv, about 15 Å of vacuum and no dipole correction. The structure is r²SCAN's, and in PBEsol and RPBE it's scaled evenly to that method's own bulk volume, without being relaxed again. The self-consistent run, which gives the work function, has a Gaussian smearing of 0.06 eV, and k-points that span 60 Å or more. In its fixed potential we took the bands and their slopes at 888 k-points in r²SCAN, on a mesh that is 4 times as fine near the Fermi level. Our own script then continued each level linearly across its cell of that mesh, found the chemical potential at 300 K, and averaged the number of open channels over the electrons' energies. The bulk's values are calculated likewise, along the same direction. The nominal thickness is that of a layer that holds the conductor's atoms at the bulk's mean volume for an atom. The excess energy is at 0 K, over as much of the bulk crystal as its atoms make, with the rest as Al metal. That is a lower bound, as the conductor may form a richer compound before it can stand beside that element. 1 fΩ m² is 10⁻¹⁵ Ω m², and one quantum is 77.5 µS.", "structure_found_by": "It's a flat cut through the crystal. It keeps r²SCAN's bulk lattice along its plane, in the shortest repeat. PBEsol relaxed all its atoms, both as cut and from a shaken start with no symmetry. The shaken one ended no lower, to within 5 meV, so r²SCAN then relaxed the other. Longer repeats and other packings weren't searched, so it needn't be the lowest form, and a real film might reconstruct or break up. r²SCAN's relaxation has 0.1 eV of smearing, and k-points that span 40 Å or more. With those it also tried a start with parallel moments and one with mixed signs. No moment of 0.1 μB stayed that lowers the cell by 3 meV, so the final runs start with no spin.", "tests": "Our sums gave free electrons' exact conductance within 1% in one, two and three dimensions, but they can miscount at a node or a small gap, usually upwards, unless the mesh there is very fine. Several metals' bulk conductances are within about 1% of those that a second code, our DFT code, gave by another method, and CoSi's and CuAl2's within 3%. A finer mesh moved most tested bulks' by at most about 1%. In seven films, of Cu, Ru, Mo, NiAl, MoP, CoSi and NbAs, a cutoff of 600 eV, 5 Å more vacuum, denser k-points or a finer mesh for the bands moved r²SCAN's conductance by at most 1.1%, its excess energy by 0.4% and its work function by 0.03 eV (0.7%). ", "lab_check": "The conductance hasn't been checked against measurements. The work functions missed our check, on 24 clean faces of ten elements, in films of 1.5 nm or more, against Derry, Kern and Worth's recommended values (as arXiv:1902.07811 quotes them). On average r²SCAN's were 0.28 eV (5.9%) off, PBEsol's 0.20 eV (4.2%) and RPBE's 0.41 eV (8.7%), mostly too low, where our mark was 5%. Their changes between faces were 38 to 43% off, against a mark of 35%, though about 89% had the right sign.", "results": {"r²SCAN": {"ballistic_conductance_along": {"[010]": {"in_quanta_of_2e2_over_h_per_nm_of_width": 5.46, "per_area_of_the_cross_section_per_fOhm_m2": 0.396, "the_bulk's_per_fOhm_m2": 0.551, "over_the_bulk's": 0.718, "quanta_with_the_chemical_potential_shifted_by_eV": {"-0.2": 5.55, "-0.1": 5.67, "+0.1": 4.94, "+0.2": 4.83}, "conductivity_over_the_bulk's_if_all_states_had_one_lifetime": 0.52}, "[110]": {"in_quanta_of_2e2_over_h_per_nm_of_width": 5.3, "per_area_of_the_cross_section_per_fOhm_m2": 0.384, "the_bulk's_per_fOhm_m2": 0.494, "over_the_bulk's": 0.777, "quanta_with_the_chemical_potential_shifted_by_eV": {"-0.2": 5.4, "-0.1": 5.55, "+0.1": 4.94, "+0.2": 4.88}, "conductivity_over_the_bulk's_if_all_states_had_one_lifetime": 0.52}}, "density_of_states_at_the_chemical_potential_per_eV_and_atom_of_the_conductor": 0.405, "the_bulk's_density_of_states": 0.395, "work_function_eV": 4.23, "excess_energy_eV_per_atom": 0.249, "excess_energy_per_nominal_surface_J_m2": 1.37}, "PBEsol": {"lengths_scaled_by": 0.999, "ballistic_conductance_along": {"[010]": {"in_quanta_of_2e2_over_h_per_nm_of_width": 5.73, "per_area_of_the_cross_section_per_fOhm_m2": 0.416, "the_bulk's_per_fOhm_m2": 0.55, "over_the_bulk's": 0.756, "quanta_with_the_chemical_potential_shifted_by_eV": {"-0.2": 5.52, "-0.1": 5.64, "+0.1": 5.14, "+0.2": 5.05}, "conductivity_over_the_bulk's_if_all_states_had_one_lifetime": 0.556}, "[110]": {"in_quanta_of_2e2_over_h_per_nm_of_width": 5.57, "per_area_of_the_cross_section_per_fOhm_m2": 0.404, "the_bulk's_per_fOhm_m2": 0.49, "over_the_bulk's": 0.825, "quanta_with_the_chemical_potential_shifted_by_eV": {"-0.2": 5.36, "-0.1": 5.55, "+0.1": 5.1, "+0.2": 5.02}, "conductivity_over_the_bulk's_if_all_states_had_one_lifetime": 0.556}}, "density_of_states_at_the_chemical_potential_per_eV_and_atom_of_the_conductor": 0.452, "the_bulk's_density_of_states": 0.424, "work_function_eV": 4.26, "excess_energy_eV_per_atom": 0.253, "excess_energy_per_nominal_surface_J_m2": 1.39}, "RPBE": {"lengths_scaled_by": 1.0133, "ballistic_conductance_along": {"[010]": {"in_quanta_of_2e2_over_h_per_nm_of_width": 5.73, "per_area_of_the_cross_section_per_fOhm_m2": 0.41, "the_bulk's_per_fOhm_m2": 0.537, "over_the_bulk's": 0.763, "quanta_with_the_chemical_potential_shifted_by_eV": {"-0.2": 5.7, "-0.1": 5.76, "+0.1": 5.05, "+0.2": 5.19}, "conductivity_over_the_bulk's_if_all_states_had_one_lifetime": 0.554}, "[110]": {"in_quanta_of_2e2_over_h_per_nm_of_width": 5.58, "per_area_of_the_cross_section_per_fOhm_m2": 0.399, "the_bulk's_per_fOhm_m2": 0.479, "over_the_bulk's": 0.833, "quanta_with_the_chemical_potential_shifted_by_eV": {"-0.2": 5.47, "-0.1": 5.63, "+0.1": 5.07, "+0.2": 5.08}, "conductivity_over_the_bulk's_if_all_states_had_one_lifetime": 0.554}}, "density_of_states_at_the_chemical_potential_per_eV_and_atom_of_the_conductor": 0.48, "the_bulk's_density_of_states": 0.438, "work_function_eV": 4.15, "excess_energy_eV_per_atom": 0.218, "excess_energy_per_nominal_surface_J_m2": 1.17}}, "agreement_on_the_conductance_per_area": {"[010]": {"range_across_methods_as_percent_of_their_mean": 5, "it_is": "below the bulk's in every method"}, "[110]": {"range_across_methods_as_percent_of_their_mean": 5, "it_is": "below the bulk's in every method"}}, "inside_the_film": {"about": "In r²SCAN. The shares of the conductance along [010] weigh each state by its projections on the atoms' spheres, which favour d orbitals.", "layers": 5, "spacings_of_the_top_layers_in_the_bulk_and_here_A": [[2.139, 2.044], [2.139, 2.11], [2.139, 2.11]], "percent_of_the_conductance_by_layer_from_the_top": [["Al2", 10.2], ["AlTi", 38.7], ["Al2", 2.2], ["AlTi", 38.7], ["Al2", 10.2]]}, "structure_in_r²SCAN": {"repeat_A": [[3.8223, 0.0, 0.0], [0.0, 3.8223, 0.0]], "currents'_directions": {"[010]": [1.0, 0.0, 0.0], "[110]": [0.707, -0.707, 0.0]}, "atoms_A": [["Al", 3.822, 1.911, 7.646], ["Al", 1.911, 0.0, 7.646], ["Al", 3.822, 0.0, 9.728], ["Ti", 1.911, 1.911, 9.652], ["Al", 1.911, 0.0, 11.8], ["Al", 3.822, 1.911, 11.8], ["Al", 1.911, 1.911, 13.872], ["Ti", 3.822, 0.0, 13.948], ["Al", 3.822, 1.911, 15.954], ["Al", 1.911, 0.0, 15.954]]}, "run_times": ["r²SCAN relaxation of a bulk crystal, in VASP, 4 runs (1 to 4 atoms): 12 to 144 s each on 16 vCPUs (AMD EPYC).", "r²SCAN bands of a bulk crystal, in VASP (4 atoms): 1,360 s on 32 vCPUs (Intel Xeon).", "PBEsol relaxation of a bulk crystal, in VASP, 4 runs (1 to 4 atoms): 6 to 29 s each on 16 vCPUs (AMD EPYC, Intel Xeon).", "PBEsol bands of a bulk crystal, in VASP (4 atoms): 480 s on 32 vCPUs (AMD EPYC).", "RPBE relaxation of a bulk crystal, in VASP, 4 runs (1 to 4 atoms): 6 to 50 s each on 16 vCPUs (AMD EPYC).", "RPBE bands of a bulk crystal, in VASP (4 atoms): 1,020 s on 32 vCPUs (AMD EPYC).", "PBEsol relaxation of a film, in VASP, 2 runs (10 atoms): 58 to 306 s each on 16 vCPUs (AMD EPYC).", "r²SCAN relaxation of a film, in VASP (10 atoms): 188 s on 16 vCPUs (AMD EPYC).", "r²SCAN single point of a film, in VASP, 2 runs (10 atoms): 168 to 216 s each on 16 vCPUs (AMD EPYC, Intel Xeon).", "r²SCAN bands of a film, in VASP (10 atoms): 2,760 s on 16 vCPUs (AMD EPYC).", "r²SCAN single point of a bulk crystal, in VASP, 2 runs (1 to 4 atoms): 20 to 189 s each on 16 vCPUs (AMD EPYC).", "PBEsol bands of a film, in VASP (10 atoms): 1,126 s on 16 vCPUs (Intel Xeon).", "PBEsol single point of a bulk crystal, in VASP, 2 runs (1 to 4 atoms): 5 to 34 s each on 16 vCPUs (AMD EPYC).", "RPBE bands of a film, in VASP (10 atoms): 750 s on 16 vCPUs (AMD EPYC).", "RPBE single point of a bulk crystal, in VASP, 2 runs (1 to 4 atoms): 37 to 52 s each on 16 vCPUs (AMD EPYC)."]}